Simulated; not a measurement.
{"formula": "Cu3Fe2(SeO3)6", "space_group": "P2_1/c", "property": "a calculation that gave no result", "of": {"calculation": "magnetocrystalline anisotropy", "settings": {"functional": "r2SCAN", "self-consistent": false}}, "method": {"name": "magnetocrystalline anisotropy, for the crystal as relaxed in r²SCAN+U (U = 3 eV on Cu and 2.5 eV on Fe)", "program": "dft"}, "notes": ["The remaining notes are on the crystal's structure and ground state.", "In our tests on ten oxides and oxychlorides of divalent Cu, the gap in r²SCAN with a U missed measured ones by 0.4 eV on average, and was from 1.0 too narrow to 0.4 too wide.", "r²SCAN+U can choose the wrong magnetic order, or give one to a crystal that really has none.", "Where Cu is beyond divalent, the gap and the moments can be false: r²SCAN with a U gave both to LaCuO₃, whose films are paramagnetic metals (Wang et al., arXiv:2504.07369, 2025)."], "structure": {"cell": {"a": 12.476, "b": 8.238, "c": 7.652, "beta": 96.08}, "sites": [["Cu", "2a", 0, 0, 0], ["Cu", "4e", 0.1193, 0.1244, 0.367], ["Fe", "4e", 0.3244, 0.5064, 0.1318], ["Se", "4e", 0.1045, 0.6878, 0.1853], ["Se", "4e", 0.2832, 0.0978, 0.0525], ["Se", "4e", 0.4561, 0.6992, 0.8589], ["O", "4e", -0.0019, 0.7328, 0.5434], ["O", "4e", 0.0173, 0.5368, 0.2451], ["O", "4e", 0.1759, 0.0347, 0.1531], ["O", "4e", 0.1724, 0.5935, 0.0352], ["O", "4e", 0.2475, 0.0138, 0.8534], ["O", "4e", 0.2479, 0.1995, 0.5077], ["O", "4e", 0.3688, 0.734, 0.1875], ["O", "4e", 0.3885, 0.5283, 0.9092], ["O", "4e", 0.4454, 0.1143, 0.7534]], "relaxed_in": "r²SCAN+U (U = 3 eV on Cu and 2.5 eV on Fe)", "starting_structure": "a measured one from the Crystallography Open Database"}, "ground_state": {"method": "r²SCAN+U", "program": "dft", "energy_above_hull_meV_per_atom": 0, "magnetic_order": "antiferromagnetic"}, "notes_on_the_results": {"notes": ["The anisotropy is not settled, since the spins' response to spin–orbit coupling comes out unstable. An unstable response may be the method's fault, or the calculated collinear order may be no minimum."]}, "run_times": {"this_calculation": ["r²SCAN single point with force-theorem magnetic anisotropy, stopped by an error, 3 runs (58 atoms, 12 k-points, spin-polarised): 3.8 to 7.5 min each on 16 vCPUs (AMD EPYC), summing to 15 min."]}}